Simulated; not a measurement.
{"material": "TiIr₃ on AlGaN₂(0001)", "family": "contacts to nitride semiconductors", "design": {"semiconductor": "AlGaN2", "face": "(0001)", "contact": "TiIr3"}, "name": "TiIr₃ on AlGaN₂(0001)", "semiconductor": "AlGaN2", "semiconductor_face": "(0001)", "contact": "TiIr3", "contact_structure": "relaxed from COD 1523588", "contact_space_group": "Pm-3m", "spin": "none, so any magnetic order is left out", "terminating_element": null, "segregated_element": null, "method": "Periodic cells of alternating semiconductor and contact, each with two interfaces and its own orientation of the contact, which takes the strain. The learned potential PET-MAD chose each cell's endings and arrangement. Our DFT code then relaxed all but the semiconductor's middle in r²SCAN (PAW, 480 eV). A barrier joins r²SCAN's Fermi level to the bulk's HSE06 band edges through the electrostatic potential in that middle, with spin–orbit coupling in the valence edge. It is the named face's, and the interface energy is the mean of that face's and the opposite one's. The interface energy is against the bulk semiconductor and the strained contact, whose strain energy is the learned potential's, at the chemical potentials given, and against the pure element for any added atoms. A relaxation has settled once its forces are under 0.12 eV/Å and the next step promises under 0.03 eV, or once they are under 0.35 eV/Å and two steps have gained under 0.03 eV.", "check_against_measurements": {"summary": "This method failed its comparison with measurements on such contacts. Against published electron barriers of 13 contacts on GaN and AlN, it was 1.16 eV off (root mean square), though studies of n-type and p-type layers differ by more than that among themselves. Within one study, the difference between two contacts was 1.00 eV off, which is worse than the 0.42 eV of predicting none. AlGaN₂, BN, most compounds and interface energies are unchecked. That comparison came before the search was made to favour stoichiometric faces, and a rerun of most of its cases was still worse than predicting none. The calculated gaps of GaN and AlN are 3.15 and 5.61 eV, against a measured 3.43 (Liu et al., MRS Proceedings) and 6.02 (Physical Review B 82, 075208, 2010). So these values are this method's, and aren't known to be a real contact's.", "properties": {}}, "notes": ["on this polar face the barrier is rough, as the potential's slope in the semiconductor's middle is followed in a straight line to the face", "every interface is clean and at 0 K; the search lets the outer 3 to 4 Å of each crystal mix, which for a reactive metal can take up most or all of the contact, as that may be only 11 Å thick", "the search is short and can miss the lowest arrangement, and the barriers have no image lowering or band bending", "the k-mesh is shifted to leave out the zone's centre, so states at a band's very edge aren't sampled; a negative barrier means that the Fermi level lies in the band, and its size is rough", "VASP supplied the band edges' small steps from the k-mesh to the true extrema, and the spin–orbit shift", "AlGaN₂ is an ordered crystal, which stands for the alloy with equal parts", "the search could add or remove outer atoms, so the element that meets the contact needn't be the one that usually ends this face"], "caution": "Some of these results are doubtful; see the notes after them.", "electron_barrier_eV": 1.5, "hole_barrier_eV": 2.68, "hse06_band_gap_eV": 4.18, "interface_energy_J_per_m2": 1.46, "values_are": "means over the cells", "cells_without_a_result": 0, "barrier_standard_error_eV": 0.61, "barrier_standard_error_is": "from these cells' scatter", "chemical_potentials_against_the_elements_eV": {"Al": -1.51, "Ga": -1.51, "N": -0.76, "Ti": -1.57, "Ir": -0.52}, "cells": [{"contact_face": "(111)", "contact_strains_percent": [0.0, 0.0], "area_angstrom2": 25.7, "formula": "Al12Ga11Ir18N23Ti8", "electron_barrier_eV": 0.9, "hole_barrier_eV": 3.29, "interface_energy_J_per_m2": 1.56, "rough_electron_barrier_at_the_opposite_face_eV": 3.44, "k_mesh": [6, 6, 1], "largest_force_eV_per_angstrom": 0.119, "relaxation_settled": true, "thickest_mixed_layer_angstrom": 0.0, "contact_atoms": 26, "contact_atoms_over_3.6_angstrom_from_the_semiconductors": 18, "structure_from_the_learned_potential": {"lattice_angstrom": [[0.0, 5.448, 0.0], [-4.718, -2.724, 0.0], [-1.623, -2.495, 35.265]], "species": ["Ti", "Ir", "Ir", "Ir", "Ti", "Ir", "Ir", "Ir", "Ga", "Ga", "N", "N", "N", "Al", "Al", "Al", "N", "N", "N", "Ga", "Ga", "Ga", "N", "N", "N", "Al", "Al", "Al", "N", "N", "N", "Ga", "Ga", "Ga", "N", "N", "N", "Al", "Al", "Al", "N", "N", "N", "Ga", "Ga", "Ga", "Al", "N", "N", "N", "Al", "Al", "N", "N", "Ti", "Ti", "Ti", "Ir", "Ir", "Ir", "Ir", "Ir", "Ir", "Ti", "Ti", "Ir", "Ir", "Ir", "Ti", "Ir", "Ir", "Ir"], "cartesian_positions_angstrom": [[-1.58, -0.909, -13.98], [-3.929, 3.164, -13.896], [-1.589, 1.812, -13.898], [-3.931, 0.461, -13.894], [-3.149, 1.812, -11.699], [-3.144, -0.912, -11.684], [-0.792, 0.447, -11.686], [-0.793, 3.179, -11.684], [-0.005, 1.81, -9.775], [-1.576, 4.538, -9.758], [0.0, 1.814, -7.887], [-1.572, 4.54, -7.874], [-3.145, 1.815, -7.864], [-4.667, 2.692, -7.319], [-1.623, 2.694, -7.318], [-3.145, 0.058, -7.319], [-3.148, -0.01, -5.421], [-0.009, 0.006, -5.421], [-1.564, 2.729, -5.42], [-4.719, -0.908, -4.758], [-1.574, 4.541, -4.76], [-3.146, 1.816, -4.778], [-4.718, -0.908, -2.798], [-1.573, 4.54, -2.798], [-3.145, 1.816, -2.798], [-3.145, 0.0, -2.226], [0.0, 0.0, -2.226], [-1.573, 2.724, -2.226], [-3.145, 0.0, -0.334], [0.0, 0.0, -0.334], [-1.573, 2.724, -0.334], [-4.718, -0.908, 0.334], [-1.573, 4.54, 0.334], [-3.145, 1.816, 0.334], [-4.718, -0.908, 2.3], [-1.573, 4.54, 2.3], [-3.145, 1.816, 2.3], [-3.145, 0.0, 2.872], [0.0, 0.0, 2.872], [-1.573, 2.724, 2.872], [-3.15, 0.006, 4.785], [0.001, 0.003, 4.783], [-1.575, 2.716, 4.775], [-4.721, -0.904, 5.423], [-1.574, 4.533, 5.399], [-3.146, 1.822, 5.427], [-1.57, 2.738, 7.999], [-1.573, 4.515, 7.355], [-3.153, 1.823, 7.442], [0.004, 1.822, 7.429], [-3.102, -0.016, 7.945], [-0.05, 5.438, 7.948], [-3.008, -0.009, 9.816], [-0.137, 5.453, 9.824], [-3.191, 1.872, 10.38], [-4.66, -0.85, 10.414], [-1.57, -0.554, 11.329], [-1.585, 2.023, 12.42], [-3.841, -2.021, 12.52], [-4.02, 0.713, 12.531], [-0.842, 0.65, 14.628], [-3.169, -0.665, 14.69], [-0.876, 3.428, 14.669], [-3.176, 2.024, 14.77], [-0.07, 2.038, 16.766], [-2.41, 3.408, 16.925], [-2.407, 0.67, 16.919], [-0.06, 4.766, 16.919], [-1.626, -0.682, 19.141], [-3.987, 0.671, 19.115], [-3.993, -2.039, 19.12], [-1.616, 2.042, 19.124]]}, "structure_relaxed_in_r2scan": {"lattice_angstrom": [[0.0, 5.448, 0.0], [-4.718, -2.724, 0.0], [-1.627, -2.479, 35.27]], "species": ["Ti", "Ir", "Ir", "Ir", "Ti", "Ir", "Ir", "Ir", "Ga", "Ga", "N", "N", "N", "Al", "Al", "Al", "N", "N", "N", "Ga", "Ga", "Ga", "N", "N", "N", "Al", "Al", "Al", "N", "N", "N", "Ga", "Ga", "Ga", "N", "N", "N", "Al", "Al", "Al", "N", "N", "N", "Ga", "Ga", "Ga", "Al", "N", "N", "N", "Al", "Al", "N", "N", "Ti", "Ti", "Ti", "Ir", "Ir", "Ir", "Ir", "Ir", "Ir", "Ti", "Ti", "Ir", "Ir", "Ir", "Ti", "Ir", "Ir", "Ir"], "cartesian_positions_angstrom": [[-1.575, -0.909, -13.944], [-3.929, 3.173, -13.903], [-1.583, 1.819, -13.905], [-3.927, 0.469, -13.908], [-3.144, 1.829, -11.782], [-3.147, -0.901, -11.687], [-0.791, 0.447, -11.692], [-0.786, 3.178, -11.683], [-0.006, 1.803, -9.762], [-1.58, 4.532, -9.762], [-0.002, 1.813, -7.878], [-1.574, 4.538, -7.877], [-3.146, 1.814, -7.83], [-4.669, 2.691, -7.32], [-1.626, 2.694, -7.32], [-3.146, 0.057, -7.321], [-3.147, -0.014, -5.413], [-0.011, 0.005, -5.413], [-1.562, 2.729, -5.413], [-4.719, -0.909, -4.764], [-1.574, 4.539, -4.765], [-3.146, 1.815, -4.788], [-4.718, -0.908, -2.798], [-1.573, 4.54, -2.798], [-3.145, 1.816, -2.798], [-3.145, 0.0, -2.226], [0.0, 0.0, -2.226], [-1.573, 2.724, -2.226], [-3.145, 0.0, -0.334], [0.0, 0.0, -0.334], [-1.573, 2.724, -0.334], [-4.718, -0.908, 0.334], [-1.573, 4.54, 0.334], [-3.145, 1.816, 0.334], [-4.718, -0.908, 2.3], [-1.573, 4.54, 2.3], [-3.145, 1.816, 2.3], [-3.145, 0.0, 2.872], [0.0, 0.0, 2.872], [-1.573, 2.724, 2.872], [-3.143, -0.0, 4.774], [0.007, -0.003, 4.773], [-1.57, 2.71, 4.768], [-4.713, -0.911, 5.426], [-1.569, 4.527, 5.404], [-3.142, 1.814, 5.432], [-1.559, 2.719, 7.98], [-1.564, 4.505, 7.35], [-3.144, 1.808, 7.421], [0.017, 1.806, 7.403], [-3.096, -0.03, 7.95], [-0.037, 5.426, 7.951], [-3.016, -0.026, 9.812], [-0.128, 5.451, 9.815], [-3.225, 1.821, 10.448], [-4.667, -0.879, 10.444], [-1.58, -0.514, 11.389], [-1.596, 2.027, 12.425], [-3.851, -1.998, 12.54], [-4.061, 0.727, 12.553], [-0.854, 0.675, 14.671], [-3.182, -0.643, 14.719], [-0.878, 3.437, 14.715], [-3.196, 2.049, 14.779], [-0.059, 2.058, 16.841], [-2.421, 3.421, 16.922], [-2.418, 0.714, 16.917], [-0.052, 4.794, 16.917], [-1.629, -0.656, 19.131], [-3.987, 0.706, 19.147], [-3.987, -2.027, 19.15], [-1.633, 2.067, 19.147]]}}, {"contact_face": "(100)", "contact_strains_percent": [0.0, -3.7], "area_angstrom2": 42.8, "formula": "Al20Ga18Ir30N40Ti13", "electron_barrier_eV": 2.11, "hole_barrier_eV": 2.07, "interface_energy_J_per_m2": 1.36, "rough_electron_barrier_at_the_opposite_face_eV": 1.53, "k_mesh": [6, 4, 1], "largest_force_eV_per_angstrom": 0.091, "relaxation_settled": true, "thickest_mixed_layer_angstrom": 0.1, "contact_atoms": 43, "contact_atoms_over_3.6_angstrom_from_the_semiconductors": 24, "structure_from_the_learned_potential": {"lattice_angstrom": [[0.0, 5.448, 0.0], [-7.864, -2.724, 0.0], [3.239, -1.455, 34.525]], "species": ["Ir", "Ir", "Ir", "Ir", "Ir", "Ir", "Ti", "Ti", "Ti", "Ir", "Ir", "Ir", "Ga", "Ga", "Ir", "Ga", "Ti", "N", "N", "N", "N", "N", "Al", "Al", "Al", "Al", "Al", "N", "N", "N", "N", "N", "Ga", "Ga", "Ga", "Ga", "Ga", "N", "N", "N", "N", "N", "Al", "Al", "Al", "Al", "Al", "N", "N", "N", "N", "N", "Ga", "Ga", "Ga", "Ga", "Ga", "N", "N", "N", "N", "N", "Al", "Al", "Al", "Al", "Al", "N", "N", "N", "N", "N", "Ga", "Ga", "Ga", "Ga", "Ga", "N", "N", "N", "N", "N", "Al", "Al", "Al", "Al", "Al", "N", "N", "N", "N", "N", "Ti", "Ti", "Ti", "Ir", "Ir", "Ir", "Ir", "Ir", "Ir", "Ir", "Ir", "Ti", "Ti", "Ti", "Ir", "Ir", "Ir", "Ir", "Ir", "Ir", "Ir", "Ir", "Ir", "Ti", "Ti", "Ti", "Ir", "Ir", "Ir"], "cartesian_positions_angstrom": [[-5.08, -0.865, -13.779], [-7.696, -0.882, -13.788], [-2.452, 1.836, -13.788], [-2.447, 4.553, -13.781], [-5.075, 1.846, -13.742], [-7.689, 1.822, -13.745], [-6.402, -2.174, -11.986], [-3.731, 0.486, -11.962], [-1.175, 3.13, -11.959], [-3.786, 3.227, -11.776], [-1.121, 0.445, -11.774], [-6.38, 0.562, -11.633], [-4.948, -0.925, -9.924], [0.064, 1.803, -9.914], [-2.729, 1.686, -9.892], [-2.011, 4.551, -9.837], [-5.358, 1.824, -9.742], [-6.23, 1.821, -7.934], [-7.845, -0.913, -7.936], [-4.744, -0.911, -7.91], [-1.593, 4.529, -7.907], [-3.176, 1.82, -7.819], [-7.851, 2.707, -7.376], [-1.573, 2.713, -7.337], [-3.159, 0.005, -7.314], [-6.299, 0.006, -7.312], [-4.7, 2.758, -7.221], [-6.295, 0.004, -5.438], [-3.153, -0.006, -5.432], [-4.722, 2.736, -5.382], [0.001, -0.005, -5.477], [-1.565, 2.721, -5.445], [-7.866, -0.917, -4.762], [-4.722, -0.89, -4.736], [-6.305, 1.817, -4.75], [-1.57, 4.537, -4.766], [-3.133, 1.813, -4.751], [-7.864, -0.908, -2.798], [-4.718, -0.908, -2.798], [-6.291, 1.816, -2.798], [-1.573, 4.54, -2.798], [-3.145, 1.816, -2.798], [-6.291, 0.0, -2.226], [-3.145, 0.0, -2.226], [-4.718, 2.724, -2.226], [0.0, 0.0, -2.226], [-1.573, 2.724, -2.226], [-6.291, 0.0, -0.334], [-3.145, 0.0, -0.334], [-4.718, 2.724, -0.334], [0.0, 0.0, -0.334], [-1.573, 2.724, -0.334], [-7.864, -0.908, 0.334], [-4.718, -0.908, 0.334], [-6.291, 1.816, 0.334], [-1.573, 4.54, 0.334], [-3.145, 1.816, 0.334], [-7.864, -0.908, 2.3], [-4.718, -0.908, 2.3], [-6.291, 1.816, 2.3], [-1.573, 4.54, 2.3], [-3.145, 1.816, 2.3], [-6.291, 0.0, 2.872], [-3.145, 0.0, 2.872], [-4.718, 2.724, 2.872], [0.0, 0.0, 2.872], [-1.573, 2.724, 2.872], [-6.294, 0.0, 4.766], [-3.146, -0.006, 4.769], [-4.723, 2.729, 4.77], [0.001, 0.0, 4.767], [-1.57, 2.729, 4.77], [-7.862, -0.912, 5.431], [-4.726, -0.901, 5.433], [-6.294, 1.813, 5.431], [-1.567, 4.547, 5.434], [-3.146, 1.815, 5.409], [-3.145, 1.809, 7.362], [-0.007, 1.809, 7.396], [-6.284, 1.809, 7.395], [-4.734, -0.895, 7.412], [-1.557, 4.552, 7.414], [-4.71, 2.718, 7.924], [-1.581, 2.718, 7.926], [-3.146, 0.005, 7.955], [-6.332, 0.008, 7.996], [-7.822, 2.732, 7.997], [-4.601, 2.756, 9.798], [-1.693, 2.755, 9.8], [-3.149, -0.041, 9.872], [-6.431, -0.036, 9.91], [-7.725, 2.686, 9.914], [-1.456, 4.549, 10.631], [-4.844, -0.902, 10.634], [-3.15, 1.772, 10.766], [-0.264, 1.775, 10.956], [-6.027, 1.772, 10.959], [-4.446, 3.1, 12.884], [-1.838, 3.103, 12.885], [-4.451, 0.402, 12.897], [-1.837, 0.404, 12.898], [-7.082, 0.389, 12.968], [-7.069, -2.333, 12.968], [-0.514, 4.467, 14.808], [-5.777, -0.986, 14.81], [-3.145, 1.763, 14.878], [-0.54, 1.735, 14.877], [-5.749, 1.734, 14.876], [-3.145, -0.968, 14.831], [-7.076, -2.342, 16.822], [-4.453, 0.382, 16.818], [-1.836, 3.113, 16.828], [-1.835, 0.382, 16.822], [-7.076, 0.382, 16.819], [-4.451, 3.112, 16.829], [-0.522, 4.476, 18.731], [-5.773, -0.967, 18.726], [-3.144, 1.738, 18.732], [-0.531, 1.747, 18.795], [-5.761, 1.739, 18.792], [-3.146, -0.977, 18.792]]}, "structure_relaxed_in_r2scan": {"lattice_angstrom": [[0.0, 5.448, 0.0], [-7.864, -2.724, 0.0], [3.261, -1.468, 34.516]], "species": ["Ir", "Ir", "Ir", "Ir", "Ir", "Ir", "Ti", "Ti", "Ti", "Ir", "Ir", "Ir", "Ga", "Ga", "Ir", "Ga", "Ti", "N", "N", "N", "N", "N", "Al", "Al", "Al", "Al", "Al", "N", "N", "N", "N", "N", "Ga", "Ga", "Ga", "Ga", "Ga", "N", "N", "N", "N", "N", "Al", "Al", "Al", "Al", "Al", "N", "N", "N", "N", "N", "Ga", "Ga", "Ga", "Ga", "Ga", "N", "N", "N", "N", "N", "Al", "Al", "Al", "Al", "Al", "N", "N", "N", "N", "N", "Ga", "Ga", "Ga", "Ga", "Ga", "N", "N", "N", "N", "N", "Al", "Al", "Al", "Al", "Al", "N", "N", "N", "N", "N", "Ti", "Ti", "Ti", "Ir", "Ir", "Ir", "Ir", "Ir", "Ir", "Ir", "Ir", "Ti", "Ti", "Ti", "Ir", "Ir", "Ir", "Ir", "Ir", "Ir", "Ir", "Ir", "Ir", "Ti", "Ti", "Ti", "Ir", "Ir", "Ir"], "cartesian_positions_angstrom": [[-5.106, -0.857, -13.754], [-7.72, -0.862, -13.762], [-2.479, 1.866, -13.781], [-2.47, 4.582, -13.775], [-5.093, 1.864, -13.733], [-7.707, 1.847, -13.699], [-6.424, -2.201, -11.949], [-3.763, 0.467, -11.949], [-1.172, 3.192, -11.933], [-3.772, 3.252, -11.764], [-1.179, 0.523, -11.765], [-6.371, 0.553, -11.65], [-4.964, -0.937, -9.906], [0.093, 1.803, -9.913], [-2.839, 1.684, -9.856], [-2.001, 4.626, -9.827], [-5.398, 1.803, -9.769], [-6.22, 1.816, -7.934], [-7.848, -0.908, -7.936], [-4.741, -0.92, -7.899], [-1.591, 4.532, -7.899], [-3.153, 1.814, -7.772], [-7.843, 2.709, -7.392], [-1.561, 2.719, -7.334], [-3.158, -0.001, -7.308], [-6.293, 0.003, -7.32], [-4.691, 2.748, -7.228], [-6.292, 0.002, -5.432], [-3.148, -0.014, -5.415], [-4.719, 2.731, -5.373], [0.004, -0.005, -5.473], [-1.557, 2.72, -5.432], [-7.86, -0.92, -4.766], [-4.72, -0.897, -4.739], [-6.303, 1.816, -4.755], [-1.564, 4.535, -4.767], [-3.13, 1.81, -4.757], [-7.864, -0.908, -2.798], [-4.718, -0.908, -2.798], [-6.291, 1.816, -2.798], [-1.573, 4.54, -2.798], [-3.145, 1.816, -2.798], [-6.291, 0.0, -2.226], [-3.145, 0.0, -2.226], [-4.718, 2.724, -2.226], [0.0, 0.0, -2.226], [-1.573, 2.724, -2.226], [-6.291, 0.0, -0.334], [-3.145, 0.0, -0.334], [-4.718, 2.724, -0.334], [0.0, 0.0, -0.334], [-1.573, 2.724, -0.334], [-7.864, -0.908, 0.334], [-4.718, -0.908, 0.334], [-6.291, 1.816, 0.334], [-1.573, 4.54, 0.334], [-3.145, 1.816, 0.334], [-7.864, -0.908, 2.3], [-4.718, -0.908, 2.3], [-6.291, 1.816, 2.3], [-1.573, 4.54, 2.3], [-3.145, 1.816, 2.3], [-6.291, 0.0, 2.872], [-3.145, 0.0, 2.872], [-4.718, 2.724, 2.872], [0.0, 0.0, 2.872], [-1.573, 2.724, 2.872], [-6.293, -0.0, 4.762], [-3.146, -0.005, 4.764], [-4.721, 2.729, 4.767], [0.001, -0.0, 4.763], [-1.571, 2.729, 4.767], [-7.863, -0.911, 5.428], [-4.724, -0.9, 5.434], [-6.293, 1.813, 5.428], [-1.568, 4.547, 5.436], [-3.146, 1.812, 5.414], [-3.146, 1.806, 7.364], [-0.008, 1.809, 7.387], [-6.286, 1.809, 7.386], [-4.735, -0.894, 7.406], [-1.559, 4.553, 7.41], [-4.714, 2.719, 7.929], [-1.579, 2.718, 7.934], [-3.147, -0.001, 7.974], [-6.333, 0.008, 7.993], [-7.823, 2.732, 7.995], [-4.612, 2.752, 9.793], [-1.683, 2.749, 9.801], [-3.15, -0.052, 9.887], [-6.428, -0.039, 9.899], [-7.731, 2.685, 9.899], [-1.454, 4.534, 10.633], [-4.849, -0.921, 10.639], [-3.158, 1.775, 10.74], [-0.25, 1.751, 10.968], [-6.041, 1.745, 10.971], [-4.438, 3.092, 12.886], [-1.852, 3.096, 12.883], [-4.431, 0.395, 12.912], [-1.851, 0.392, 12.914], [-7.086, 0.454, 12.963], [-7.063, -2.267, 12.959], [-0.516, 4.485, 14.843], [-5.78, -0.966, 14.844], [-3.146, 1.739, 14.94], [-0.542, 1.753, 14.867], [-5.747, 1.748, 14.866], [-3.144, -0.987, 14.808], [-7.074, -2.341, 16.822], [-4.451, 0.392, 16.825], [-1.843, 3.123, 16.833], [-1.843, 0.398, 16.829], [-7.08, 0.384, 16.818], [-4.445, 3.116, 16.837], [-0.524, 4.479, 18.763], [-5.767, -0.971, 18.762], [-3.145, 1.755, 18.769], [-0.529, 1.752, 18.784], [-5.765, 1.74, 18.785], [-3.148, -0.958, 18.795]]}}], "notes_on_the_results": {"known_limit": "This design's search didn't favour stoichiometric faces. ", "notes": ["the chemical potentials given are in the middle of the range that the two crystals allow; the search could add or remove atoms at those, as if from a reservoir, and the interface energy includes what that gained; had the two crystals been their only source, with pure elements left over, the same cells would give about 3.0 J/m², or less if those elements reacted in turn"]}, "run_times": ["structure search with the learned potential PET-MAD, 2 runs (72 to 121 atoms): 435 to 684 s each on 16 vCPUs (AMD EPYC, Intel Xeon).", "r²SCAN relaxation in our DFT code, 2 runs (72 to 121 atoms): 111 to 191 s each on 16 vCPUs (AMD EPYC).", "r²SCAN single point in our DFT code (72 atoms): 171 s on 16 vCPUs (AMD EPYC).", "r²SCAN single point in our DFT code (121 atoms): 113 s on 16 vCPUs (AMD EPYC)."]}